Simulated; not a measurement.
{"material": "amorphous C₄₈Si₂₇H₁₅N₁₀ at 2.221 g/cm³", "family": "covalent amorphous films", "design": {"base": "C", "second": "N", "second_percent": 10, "third": "Si", "third_percent": 27, "fourth": "H", "fourth_percent": 15, "packing": 82}, "nominal_atomic_percent": {"C": 48.0, "H": 15.0, "N": 10.0, "Si": 27.0}, "method": "Learned potentials (NEPs) cooled 6 melts of about 112 atoms (starting temperature 3600 to 4000 K) at 7.9 to 35 K/ps, at the design's density. Of several coolings of each, the amorphous one of lowest energy was annealed by the learned potential PET-MAD. The amorphous ones were 6 from NEP89. r²SCAN+rVV10 then relaxed each glass's atoms at 0 K. Springs hindered gas molecules from forming while it was hot, and where there is Si they also hinder any O from bonding to C or H. The density is an input. So fast a quench leaves far more dangling bonds than a real film has, and the composition may really crystallise or unmix. VASP then calculated the cells in r²SCAN+rVV10 at one k-point, without spin. A learned potential proposes how the ions follow a strain or a field, and directions in which it slides are pinned. That can leave one cell's modulus a fifth too high. The moduli are Voigt's averages, an upper bound. Neighbours are counted within 0.4 Å of the sum of their covalent radii but not across four-membered rings, and their means are over the atoms other than hydrogen. The mean bond length averages each kind of bond's median, and leaves out bonds to hydrogen. The formation energy is from the elements' crystals and molecules, with no correction. The electrons' responses are plain r²SCAN's. The spectrum is of independent electrons on a finer mesh, with the empty bands raised by HSE06's shift. The index is at 633 nm, from ε∞ in a finite field, with that spectrum's dispersion.", "check_against_measurements": {"summary": "Against measurements on deposited films, at their measured densities, this method's mean error, and its root-mean-square error in a change, were: Young's modulus 15% high and 31% (9 cases, and 4 with no value); index 31% high and 76% (10 cases, and 7 with no value); dielectric constant κ 4% low and 23% (13 cases, and 1 with no value). Over amorphous materials of all sorts, they were 1% high and 2% for 50 bond lengths, and 1% high and 13% for 53 coordination numbers. The index did no better than predicting no change. No formation energy or thermal conductivity was compared.", "properties": {"Young's modulus": {"bar": "missed, with an error in a change of 31%, against a bar of 22% and 143% for predicting no change", "least_change_taken_as_resolved": "37%"}, "dielectric constant κ": {"bar": "missed, with an error in a change of 23%, against a bar of 15% and 40% for predicting no change", "least_change_taken_as_resolved": "27%"}, "mean bond length": {"bar": "missed, with an error in a change of 2.7% among films, against a bar of 2% and 22% for predicting no change", "least_change_taken_as_resolved": "4%"}, "mean coordination number": {"bar": "missed, with an error in a change of 13% (15% among films), against a bar of 10% and 69% for predicting no change", "least_change_taken_as_resolved": "17%"}}, "failed": {"refractive index": "an error in a change of 76%, against a bar of 3.5% and 18% for predicting no change"}}, "density_g_per_cm3": {"mean": 2.221, "standard_error": 0.0, "cells": 6}, "youngs_modulus_gpa": {"mean": 154.324, "standard_error": 2.097, "cells": 6}, "mean_coordination": {"mean": 3.46, "standard_error": 0.023, "cells": 6}, "mean_bond_length_angstrom": {"mean": 1.749, "standard_error": 0.003, "cells": 6}, "formation_energy_ev_per_atom": {"mean": 0.125, "standard_error": 0.005, "cells": 6}, "pressure_gpa": {"mean": -2.242, "standard_error": 0.467, "cells": 6}, "neighbours": {"C": {"C": {"number": 1.571, "median_distance_angstrom": 1.427}, "H": {"number": 0.28, "median_distance_angstrom": 1.098}, "Si": {"number": 1.435, "median_distance_angstrom": 1.895}}, "H": {"C": {"number": 0.891, "median_distance_angstrom": 1.098}, "Si": {"number": 0.109, "median_distance_angstrom": 1.492}}, "N": {"C": {"number": 0.045, "median_distance_angstrom": 1.341}, "Si": {"number": 2.896, "median_distance_angstrom": 1.759}}, "Si": {"C": {"number": 2.552, "median_distance_angstrom": 1.895}, "H": {"number": 0.061, "median_distance_angstrom": 1.492}, "N": {"number": 1.072, "median_distance_angstrom": 1.759}, "Si": {"number": 0.254, "median_distance_angstrom": 2.341}}}, "notes_on_the_results": {"remarks": ["Cell 1 gave no response to a field. Its gap in r²SCAN is under 0.25 eV, which is too narrow for a finite field.", "Cell 2 gave no response to a field. The electrons didn't reach self-consistency.", "Cell 3 gave no response to a field. Its ε∞ was very uneven or far too large, as a level in the gap can make it, and is left out.", "Cell 4 gave no response to a field. Its gap in r²SCAN is under 0.25 eV, which is too narrow for a finite field.", "HSE06's highest filled and lowest empty levels at Γ, which may be a defect's, lie 0.21, 0.62, 0.94, 0.51 eV apart in the cells. It puts the six levels on each side of the gap 0.59 eV further apart, on average, than r²SCAN does."]}, "run_times": ["melt and quenches on learned NEPs in LAMMPS, and an anneal on PET-MAD-S 1.6, 6 runs (111 to 114 atoms): 5,587 to 6,294 s each on 4 vCPUs (AMD EPYC).", "r²SCAN+rVV10 relaxation in VASP, 6 runs (111 to 114 atoms): 270 to 616 s each on 16 vCPUs (AMD EPYC, Intel Xeon).", "r²SCAN response to a field in VASP, with no result, 3 runs: 77 to 6,672 s each on 16 vCPUs (AMD EPYC).", "r²SCAN+rVV10 elastic constants in VASP, 6 runs (111 to 114 atoms): 601 to 1,064 s each on 16 vCPUs (AMD EPYC).", "HSE06 levels in VASP, 4 runs (111 to 114 atoms): 64 to 1,066 s each on 16 vCPUs (AMD EPYC, Intel Xeon).", "r²SCAN optical spectrum in VASP, 4 runs (111 to 114 atoms): 421 to 793 s each on 16 vCPUs (AMD EPYC).", "r²SCAN response to a field in VASP (114 atoms): 1,048 s on 16 vCPUs (Intel Xeon).", "r²SCAN+rVV10 force constants in VASP (114 atoms): 805 s on 16 vCPUs (Intel Xeon)."]}